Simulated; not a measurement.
{"formula": "BaSm2ZnO5", "space_group": "Pnma", "property": "relaxed structure and ground state", "method": {"name": "r²SCANh", "program": "our DFT code", "in_general": "The crystal is relaxed with density functional theory in our DFT code, a plane-wave PAW code, using r²SCANh, a hybrid of r²SCAN with a tenth of exact exchange, with spin. DFT starts from a learned potential's guess (PET-MAD or PET-OMat) where that lies near the starting structure, and from the starting structure too where the guess goes far. A few collinear magnetic orders are tried wherever a moment survives, and the relaxation keeps the starting symmetry unless such an order lowers it. All this is at 0 K, for perfectly ordered crystals, without zero-point energy, spin–orbit coupling, a Hubbard U or long-range dispersion forces. Here r²SCAN relaxes each crystal first and searches its magnetic orders. r²SCANh then relaxes it again on a coarser k-mesh, and its energy is corrected to the usual mesh by the change that r²SCAN shows between the two. That leaves an error of about 2 meV per atom in an insulator, and up to 20 in a metal. Where both functionals give a crystal no moments and a gap of over 0.15 eV, and r²SCAN shows that the coarser mesh displaces its structure, that is corrected in the same way.", "caveats": ["Holding 4f in the core can leave false steps in formation energy against La and Lu, which keep it in the valence. We haven't measured them in r²SCANh. A frozen 4f shell overstates the lanthanides' contraction. In our r²SCAN tests against measured cells, insulators' volumes were typically 2% too large with Pr or Nd and 1 to 2% too small with Dy to Tm, against 0.5% too large with Y, La or Lu.", "Our PAW files hold the 4f electrons of Sm in the core, as those of a trivalent ion, so its 4f moments and levels are left out unless a method treats that shell by name."]}, "notes": ["Sm is calculated as trivalent, with its 4f electrons held in the core, so their moment and levels are left out. Its PAW file is pslibrary's, regenerated by Quantum ESPRESSO 7.5's atomic code with an added f projector that was set by agreement with VASP.", "Holding 4f in the core can leave false steps in formation energy against La and Lu, which keep it in the valence. We haven't measured them in r²SCANh. A frozen 4f shell overstates the lanthanides' contraction. In our r²SCAN tests against measured cells, insulators' volumes were typically 2% too large with Pr or Nd and 1 to 2% too small with Dy to Tm, against 0.5% too large with Y, La or Lu."], "values": {"volume_Å3_per_atom": 14.53, "density_g_per_cm3": 7.41, "band_gap_eV": 4.37, "least_direct_gap_eV": 4.37, "magnetic_order_without_4f_moments": "none"}, "structure": {"cell": {"a": 12.537, "b": 5.797, "c": 7.196}, "sites": [["Ba", "4c", 0.099, 0.25, 0.0759], ["Sm", "4c", 0.2076, 0.25, 0.6184], ["Sm", "4c", 0.4252, 0.25, 0.8985], ["Zn", "4c", 0.35, 0.25, 0.3089], ["O", "4c", 0.4011, 0.25, 0.5676], ["O", "8d", 0.0656, 0.5065, 0.6687], ["O", "8d", 0.2249, 0.0049, 0.3529]], "relaxed_in": "r²SCANh", "starting_structure": "a measured one from the Crystallography Open Database", "before_relaxation": {"space_group": "Pnma", "cell": {"a": 12.588, "b": 5.812, "c": 7.204}, "sites": [["Ba", "4c", 0.0988, 0.25, 0.0754], ["Sm", "4c", 0.208, 0.25, 0.6186], ["Sm", "4c", 0.425, 0.25, 0.8965], ["Zn", "4c", 0.3501, 0.25, 0.311], ["O", "4c", 0.4004, 0.25, 0.5663], ["O", "8d", 0.0708, 0.5226, 0.6692], ["O", "8d", 0.2174, 0.002, 0.3566]]}}, "measured": ["Measured at an unlisted temperature: a = 12.588 Å, b = 5.812 Å and c = 7.204 Å (Kaduk et al., Journal of Research of the National Institute of Standards and Technology, 1999; COD 1521347). The relaxed volume is 0.8% smaller. In the measured cell, the relaxed fractional coordinates put every atom within 0.12 Å of its measured place."], "notes_on_the_results": {"notes": ["Relaxed BaSm₂ZnO₅: space group Pnma, 36 atoms in the primitive cell, 14.53 Å³ per atom, 7.41 g/cm³", "Neighbours: Ba has 11 O at 2.69 to 3.31 Å and 1 Zn at 3.23 Å. Sm1 and Sm2 have 7 O at 2.35 to 2.45 Å and 1 Zn at 2.85 to 3.10 Å. Zn has 5 O (1 at 1.97, 2 at 2.03 and 2 at 2.14 Å) and 2 Sm at 2.85 and 3.10 Å [ZnO₅ square pyramid]. O1 has 1 Zn at 1.97 Å, 2 Sm at 2.40 and 2.45 Å and 3 Ba (1 at 2.69 and 2 at 2.90 Å). O2 and O3 have 1 Zn at 2.03 to 2.14 Å, 3 Sm at 2.35 to 2.42 Å and 2 Ba at 2.91 to 3.31 Å. The shortest Sm–Sm distance is 3.39 Å, Ba–Sm 3.56 Å and Ba–Ba 3.97 Å.", "Formation energy: −3.120 eV per atom, from bcc Ba (space group Im-3m), rhombohedral Sm (space group R-3m), hcp Zn (space group P6_3/mmc) and O₂ molecules.", "Magnetism: no moments. Sm's 4f moment is left out, since its 4f electrons are held in the core.", "r²SCAN had relaxed the crystal to 14.59 Å³ per atom.", "Band gap (r²SCANh): 4.37 eV, direct, at Γ. On this structure r²SCAN's gap is 3.55 eV, and direct."]}, "run_times": {"this_calculation": ["The learned potential PET-OMat, first guess at the structure, which DFT may not use (36 atoms): 8 s on 4 vCPUs (Intel Xeon).", "Our DFT code, r²SCAN single point, 2 runs (36 atoms): 12 s (8 k-points) and 28 s (16 k-points, spin-polarised) on 4 vCPUs (AMD EPYC).", "Our DFT code, r²SCAN single point, 2 runs (36 atoms): 11 s (80 k-points) and 12 s (105 k-points) on 16 vCPUs (AMD EPYC).", "Our DFT code, r²SCAN relaxation (36 atoms, 16 k-points, 5 steps): 11 s on 16 vCPUs (AMD EPYC).", "Our DFT code, r²SCANh relaxation (36 atoms, 8 k-points, 6 steps): 6.2 min on 16 vCPUs (AMD EPYC).", "Our DFT code, r²SCAN single point with band energies, 3 runs (36 atoms, 16 k-points): from 16 s (bands at 12 k-points) to 22 s (bands at 15 k-points) on 16 vCPUs, summing to 56 s.", "Our DFT code, r²SCAN single point with band energies (36 atoms, 16 k-points, bands at 6 k-points): 20 s on 4 vCPUs (AMD EPYC).", "Our DFT code, r²SCANh single point with band energies (36 atoms, 18 k-points, bands at 3 k-points): 4.3 min on 16 vCPUs (AMD EPYC).", "Together these used 3.3 vCPU-hours."]}}